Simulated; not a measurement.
{"formula": "La2In3Al", "space_group": "Fmmm", "property": "optical response and colour of a metal", "method": {"name": "r²SCAN", "program": "dft", "known_error": "In our tests on 21 metals, its reflectance near 633 nm missed the measured one by 4 percentage points in the median, but by 19 to 28 in copper, TiN and AuAl₂, and in an earlier test by 38 in VN."}, "notes": ["The spectrum is that of independent particles, without local fields or spin–orbit coupling. The free electrons' damping isn't calculated, but taken as 0.1 eV. The transitions between bands are smeared by 0.1 eV, and their lifetimes, which would smooth peaks and dips, are left out.", "A reflectance is a flat surface's at normal incidence, and the colour is that of its mirror reflection in daylight. They and ε are means over polarisations. The film is free-standing and has that mean ε, and the sunlight is AM1.5G. The sphere is far smaller than the wavelength, and a value for a range is a mean over photon energy.", "r²SCAN misplaces the f levels of La, so the transitions from or to them are unreliable.", "The lowest plasmon is taken as the first energy at which ε₁ rises through zero with an ε₂ under 2, or under 5 if that zero is sharp. The strongest peak of energy loss can lie far higher. Over 8 eV ε₁ often grazes zero, so the plasmon can be many eV wide, and another zero could have counted. Its energy hasn't been tested against measurement."], "structure": {"cell": {"a": 8.066, "b": 9.707, "c": 16.814}, "sites": [["La", "8f", 0.25, 0.25, 0.25], ["La", "8g", 0.2474, 0, 0], ["In", "8i", 0, 0, 0.1703], ["In", "16m", 0, 0.2439, 0.4149], ["Al", "8i", 0, 0, 0.3335]], "relaxed_in": "r²SCAN", "starting_structure": "a calculated one from the Alexandria database"}, "values": {"unscreened_plasma_energy_of_free_electrons_eV": 3.78, "least_unscreened_plasma_energy_over_polarisations_eV": 3.39, "polarisation_of_plasmon_and_onset": "along a", "lowest_plasmon_eV": 12.48, "interband_onset_eV": null, "reflectance_percent": {"450 nm": 48, "550 nm": 54, "633 nm": 60, "650 nm": 60}, "permittivity_at_633_nm": {"ε1": -5.4, "ε2": 21}, "interband_ε2": {"0.5 eV": 26, "0.75 eV": 26, "1 eV": 19, "1.25 eV": 27, "1.5 eV": 33, "2 eV": 20, "3 eV": 14, "5 eV": 8.7}, "plasmonic_quality_−ε1/ε2_at_633_nm": 0.26, "colour_CIELAB": {"L*": 79, "a*": 3, "b*": 7, "C*": 7}, "sunlight_absorbed_by_an_opaque_piece_percent": 44, "daylight_through_a_10_nm_film_percent": 28, "width_of_hyperbolic_range_eV": 0.0, "absorption_of_a_small_sphere_in_water_um2_per_um3": {"400 to 700 nm": 17, "700 to 1350 nm": 4.3}, "mean_interband_ε2_from_800_to_2500_nm": 26}, "ground_state": {"method": "r²SCAN", "program": "dft", "energy_above_hull_meV_per_atom": 27, "magnetic_order": "none"}, "notes_on_the_results": {"notes": ["The free electrons' plasma energy is 3.78 eV (4.4 along a, 3.5 along b and 3.4 along c). The plasmon is given for light polarised along a, where the crystal conducts best. That polarisation's ε₁ first rises through zero at 1.22 eV, but with an ε₂ of 22 that is too damped to count as a plasmon. The lowest zero that is sharp, or has little loss, is the plasmon at 12.48 eV.", "Up to 8 eV, the mean ε₂ of the transitions between bands has a local peak of 34 at 1.5 eV. For light polarised along a, the ε₂ of the transitions between bands is already over 1 at 0.3 eV, the lowest energy that is looked at, so no onset is given. A clear window, in which it stays under 1 just above the plasmon, is looked for only where the plasmon lies under 5 eV.", "At 633 nm, by axis, ε is −12 + 20i along a, −2.1 + 21i along b and −2.2 + 22i along c. Depending on the polarisation, it reflects 67% along a, 57% along b and 57% along c, a contrast of 11 points by the unrounded values.", "The absorption of a small sphere of it in water has no strong, clear peak between 0.5 and 5 eV, but rises to 62 μm² per μm³ by 5 eV. The sphere's plasmon needs ε₁ near −3.5 and a small ε₂.", "From 2.30 eV to 3.08 eV, ε₁ is negative for one polarisation and positive for another, and that is the widest of several such stretches. But to count as hyperbolic it has to be larger in size than ε₂ in both, and no such range is 0.05 eV wide. Within that stretch it comes nearest at 2.68 eV, where ε is −3.7 + 8.5i along a, 3.7 + 15i along b and 3.9 + 15i along c.", "The remaining notes are on the crystal's structure and ground state.", "Started from a learned potential's guess instead, DFT relaxes the crystal into another form, with space group Fmmm and 28.59 Å³ per atom, which is 7 meV per atom lower, and which the energy above the hull doesn't count."]}, "run_times": {"this_property": ["r²SCAN single point with independent-particle optics (12 atoms, 189 k-points, 204 bands, k·p interpolation between the k-points): 3.5 min on 4 vCPUs (AMD EPYC)."]}}